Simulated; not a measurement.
{"formula": "FeCoAl", "space_group": "P3m1", "property": "band gap", "method": {"name": "HSE06, without phonons or spin–orbit coupling", "program": "dft", "known_error": "In our tests HSE06 closed several narrow gaps, of up to 0.3 eV, and an optical one of 0.75 eV. A zero can also be false where the real crystal has a lower symmetry."}, "notes": ["The remaining notes are on the crystal's structure and ground state.", "r²SCAN puts the magnetic metals Cr, Fe and Co too low in energy beside many of their compounds, so one that has been made can seem unstable, most of all where that element is among its competing phases.", "r²SCAN can give a metal moments that are too large, or that the real one lacks, and can choose the wrong order."], "structure": {"cell": {"a": 4.013, "c": 5.002}, "sites": [["Fe", "1a", 0, 0, 0], ["Fe", "1b", "1/3", "2/3", 0.1736], ["Co", "1a", 0, 0, 0.4982], ["Co", "1c", "2/3", "1/3", 0.846], ["Al", "1b", "1/3", "2/3", 0.6793], ["Al", "1c", "2/3", "1/3", 0.3414]], "relaxed_in": "r²SCAN", "starting_structure": "a calculated one from the Alexandria database"}, "values": {"band_gap_eV": 0.0}, "ground_state": {"method": "r²SCAN", "program": "dft", "energy_above_hull_meV_per_atom": 81, "band_gap_eV": 0.0, "magnetic_order": "ferromagnetic"}, "notes_on_the_results": {"notes": ["Neither spin has a gap at the Fermi level in HSE06."]}, "run_times": {"this_property": ["HSE06 single point with band energies (6 atoms, 288 k-points, bands at 6 k-points, spin-polarised): 7.0 min on 16 vCPUs (AMD EPYC).", "HSE06 single point (6 atoms, 288 k-points, spin-polarised): 78 s on 16 vCPUs (AMD EPYC).", "Together these used 2.2 vCPU-hours."]}}